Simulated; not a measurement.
{"formula": "LiNp5S8", "space_group": "P1", "property": "effective masses", "method": {"name": "r²SCAN without spin–orbit coupling or phonons, as the bare bands' conductivity masses, averaged over each edge's carriers at 300 K", "program": "The DFT code and BoltzTraP2 26.3.1"}, "notes": ["A carrier's mass is the harmonic mean over directions.", "The distance to the next band is the least at one k-point, among the states within 0.1 eV of the edge.", "A density-of-states mass is that of one band with both spins which would hold as many carriers.", "The moments are held in their order, which a real crystal may have lost at 300 K. Another order, even of nearly the same energy, can halve or double a heavy mass.", "In reality an actinide's 5f bands are much changed by spin–orbit coupling and by correlation, which are left out, so the figures for any edge that is made of them are only a rough guide.", "Coordinates of k are in the reciprocal axes of the conventional cell.", "The remaining notes are on the crystal's structure and ground state.", "A partly filled 5f shell has several states in r²SCAN, and a calculation can end in one that is up to 0.1 eV per atom above the lowest, with another gap and another ranking of the magnetic orders. An order of the 5f electrons can distort a crystal far more here than it really does: in our tests it strained a cubic one by 3.5%.", "The ground state's moments on neptunium are the spins alone, without the orbital moments that spin–orbit coupling brings. The real moments on neptunium, and their order, may be quite different, or they may vanish.", "r²SCAN puts the filled 5f levels of neptunium too high and the empty ones too low, so the real gap may be much wider than r²SCAN's.", "With spin–orbit coupling a gap in r²SCAN is usually too narrow, so it needn't be nearer the real one than the gap without.", "r²SCAN can choose the wrong magnetic order, or give one to a crystal that really has none."], "caution": "Some of these results are doubtful; see the notes after them.", "structure": {"cell": {"a": 7.328, "b": 7.336, "c": 7.342, "alpha": 109.7, "beta": 108.71, "gamma": 109.55}, "sites": [["Li", "1a", 0, 0, 0], ["Np", "1a", 0.1568, 0.8814, 0.5304], ["Np", "1a", 0.2854, 0.5058, 0.7849], ["Np", "1a", 0.5369, 0.6192, 0.412], ["Np", "1a", 0.6597, 0.1234, 0.2743], ["Np", "1a", 0.7938, 0.3873, 0.9174], ["S", "1a", 0.0631, 0.3987, 0.3089], ["S", "1a", 0.2755, 0.7485, 0.1691], ["S", "1a", 0.4143, 0.2593, 0.0108], ["S", "1a", 0.4311, 0.2654, 0.528], ["S", "1a", 0.5511, 0.9041, 0.8], ["S", "1a", 0.7668, 0.761, 0.1551], ["S", "1a", 0.9109, 0.1114, 0.6513], ["S", "1a", 0.925, 0.6177, 0.6714]], "relaxed_in": "r²SCAN", "starting_structure": "a calculated one from the Alexandria database"}, "values": {"electron_mass_mₑ": 3.6, "electron_masses_by_direction_mₑ": {"at 16° from b": 2.3, "at 16° from [10−1]": 4.2, "at 23° from the normal to the bc plane": 6.0}, "electron_density_of_states_mass_mₑ": 2.8, "effective_density_of_conduction_states_at_300_K_per_cm3": 1.2e+20, "conduction_bottom_at": "Γ", "distance_to_the_next_conduction_band_of_its_spin_eV": 0.04, "distance_to_the_conduction_bottom_of_the_other_spin_eV": 0.27, "hole_mass_mₑ": 7.0, "hole_masses_by_direction_mₑ": {"at 22° from [10−1]": 4.6, "at 20° from the normal to the ac plane": 9.0, "at 14° from [101]": 10}, "hole_density_of_states_mass_mₑ": 5.3, "effective_density_of_valence_states_at_300_K_per_cm3": 3e+20, "valence_top_at": "near k = (0.15, 0.18, −0.08)", "distance_to_the_next_valence_band_of_its_spin_eV": 0.01, "distance_to_the_valence_top_of_the_other_spin_eV": 1.46}, "ground_state": {"method": "r²SCAN", "program": "dft", "energy_above_hull_meV_per_atom": 23, "magnetic_order": "ferromagnetic", "kind_of_order_is_decided_in_this_method": false}, "notes_on_the_results": {"notes": ["HSE06 puts the valence top near k = (0.13, 0.04, −0.04), so the holes' masses may differ from these.", "The gap of these bands, 0.89 eV, is well under HSE06's, 1.70, so their edges may be other states than the real ones, or have other shapes.", "The remaining notes are on the crystal's structure and ground state.", "The crystal's relaxation began in space group I-4 with 14 atoms in the primitive cell, and didn't keep that symmetry.", "The magnetic order is undecided, since an order that lay near or below parallel spins in rougher runs has no final run on this structure."], "on_the_method": {"known_error": "We have no test on magnets or on bands as narrow as its electrons' and holes', whose masses depend strongly on the functional, and whose real carriers often hop as small polarons."}}, "run_times": {"this_property": ["r²SCAN single point with band energies, with its SCF unconverged, 4 runs (14 atoms, 6×6×6 k-mesh, spin-polarised): from 8.5 min (bands at 288 k-points) to 15 min (bands at 106 k-points) on 16 vCPUs (Intel Xeon), summing to 43 min.", "r²SCAN single point with band energies, 5 runs (14 atoms, 6×6×6 k-mesh, spin-polarised): from 15 min (bands at 1 k-point) to 25 min (bands at 320 k-points) on 16 vCPUs, summing to 92 min.", "BoltzTraP2, band interpolation and Boltzmann transport (14 atoms, 19 bands, 358 irreducible k-points): 12 s on 4 vCPUs (Intel Xeon).", "Together these used 36 vCPU-hours."]}}